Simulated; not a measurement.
{"formula": "CoPt2Ge4", "space_group": "C2/m", "property": "relaxed structure and formation energy", "method": {"name": "r²SCAN", "program": "our DFT code", "known_error": "On magnetic metals in our tests, it missed measured formation enthalpies by 0.08 eV per atom and volumes by 2% on average. Its competing phases and elements may have used any of our builds. Put on one zero, their energies agreed within 0.13 meV per atom in nine of ten, but about one magnetic run in fifty ended in another state."}, "notes": ["A learned potential took the relaxation's first steps, and DFT finished it. No distortion of lower symmetry was looked for, except any that an order of spins or orbitals brings, so the crystal may be unstable against one.", "The values with spin–orbit coupling rest on a further run, with no atom moved and the spins started along c. All the others leave it out. In our tests on six compounds, our DFT code and VASP differed by 0.01 eV per atom on average in the coupling's effect on the formation energy.", "The hull is built from a list of measured and predicted phases of these elements, in the same method. Most of those were relaxed by a learned potential and then loosely by DFT, which in a few left the potential's cell as it was.", "In our tests the cohesive energies of 22 transition metals missed by 0.4 eV per atom on average, and a compound carries its elements' errors in proportion.", "The states at the Fermi level are averaged over about 0.1 eV.", "A label such as Ge1 counts that element's sites, in the structure's order.", "The formation energy is relative to ferromagnetic fcc Co (lower in r²SCAN than its usual form), fcc Pt and diamond Ge.", "Our list of phases has no other structure of this formula, so none was compared.", "r²SCAN puts the magnetic metals Cr, Fe and Co too low in energy beside many of their compounds, so one that has been made can seem unstable, most of all where that element is among its competing phases. In our tests, the formation energies of CoSb, Co₂P, Zr₂Co, HfCo₂, FeGe, FeSi and Cr₃Si lay about 0.1 to 0.2 eV per atom above measured ones, but those of Pt's alloys with Cr or Fe (CrPt₃, FePt, FePt₃ and Fe₃Pt) lay about as far below.", "r²SCAN can give a metal moments that are too large, or that the real one lacks, and can choose the wrong order."], "values": {"formation_energy_eV_per_atom": -0.273, "energy_above_hull_meV_per_atom": 51, "cohesive_energy_eV_per_atom": 4.79, "band_gap_eV": 0.0, "states_at_fermi_level_per_eV_per_atom": 0.23, "unenhanced_sommerfeld_coefficient_mJ_per_K2_per_mol_of_atoms": 0.53, "density_g_per_cm3": 10.96, "volume_Å3_per_atom": 16.01, "magnetic_order": "antiferromagnetic", "kind_of_order_is_decided_in_this_method": true, "net_moment_μB_per_formula_unit": 0.0, "formation_energy_with_spin_orbit_eV_per_atom": -0.258, "band_gap_with_spin_orbit_eV": 0.0, "states_at_fermi_level_with_spin_orbit_per_eV_per_atom": 0.23, "dimensions_of_bonding": 3, "is_polar": false, "nearest_neighbours_Å": {"Co–Ge": 2.39, "Pt–Ge": 2.51}, "neighbours": {"Co": "6 Ge (2 at 2.39 and 4 at 2.42 Å) and 2 Pt at 2.82 Å", "Pt": "6 Ge at 2.51 to 2.59 Å, 1 Co at 2.82 Å and 2 Pt at 3.05 Å", "Ge1": "1 Co at 2.39 Å, 1 Ge at 2.50 Å and 3 Pt (2 at 2.53 and 1 at 2.58 Å)", "Ge2": "2 Co at 2.42 Å and 3 Pt (1 at 2.51 and 2 at 2.59 Å)"}, "shortest_distances_of_other_pairs_Å": {"Co–Co": 3.34}, "lowest_mixture_of_other_formulas": [{"formula": "CoPtGe2", "space_group": "P2_1/m", "share_of_atoms": 0.571, "formation_energy_eV_per_atom": -0.311, "structure_is_by_analogy": true}, {"formula": "Pt2Ge3", "space_group": "Pnma", "share_of_atoms": 0.357, "formation_energy_eV_per_atom": -0.408, "structure_is_from": "the Materials Project"}, {"formula": "Ge", "share_of_atoms": 0.071}], "energy_above_that_mixture_meV_per_atom": 51}, "structure": {"cell": {"a": 12.072, "b": 3.339, "c": 6.236, "beta": 116.89}, "sites": [["Co", "2a", 0, 0, 0], ["Pt", "4i", 0.2584, 0, 0.3035], ["Ge", "4i", 0.0815, 0, 0.428], ["Ge", "4i", 0.3651, 0, 0.0395]], "relaxed_in": "r²SCAN", "before_relaxation": {"source": "a calculated one from the Alexandria database", "space_group": "C2/m", "cell": {"a": 12.133, "b": 3.383, "c": 6.267, "beta": 116.94}, "sites": [["Co", "2a", 0, 0, 0], ["Pt", "4i", 0.2581, 0, 0.3029], ["Ge", "4i", 0.0823, 0, 0.4287], ["Ge", "4i", 0.3682, 0, 0.0414]]}}, "notes_on_the_results": {"notes": ["The relaxed crystal is itself among the listed phases, one from Alexandria.", "Its electrons could fill whole bands, but these overlap the next by at least 1.84 eV."]}, "run_times": {"relaxation_and_ground_state": ["The learned potential PET-OMat, first guess at the structure, which DFT may not use (7 atoms): 8 s on 4 vCPUs (Intel Xeon).", "Our DFT code, r²SCAN single point, 8 runs (7 atoms): from 8 s (400 k-points, light settings) to 21 s (288 k-points, spin-polarised, light settings) on 4 vCPUs (AMD EPYC), summing to 97 s.", "Our DFT code, r²SCAN single point, 9 runs: from 11 s (14 atoms, 144 k-points, spin-polarised, light settings) to 66 s (28 atoms, 100 k-points, spin-polarised, light settings) on 16 vCPUs (AMD EPYC), summing to 3.8 min.", "Our DFT code, r²SCAN relaxation, 7 runs (spin-polarised): from 9 s (7 atoms, 384 k-points, 2 steps) to 35 s (14 atoms, 225 k-points, 6 steps) on 16 vCPUs (AMD EPYC), summing to 2.7 min.", "Our DFT code, r²SCAN single point with band energies (14 atoms, 432 k-points, bands at 314 k-points, spin-polarised): 69 s on 16 vCPUs (AMD EPYC).", "Our DFT code, r²SCAN single point with density of states (14 atoms, 135 k-points, 1,080-point k-mesh for the density of states, spin-polarised): 28 s on 16 vCPUs (AMD EPYC).", "Our DFT code, r²SCAN+SOC single point with density of states (14 atoms, 135 k-points, 1,080-point k-mesh for the density of states): 2.5 min on 16 vCPUs (AMD EPYC).", "Together these used 2.9 vCPU-hours."]}}